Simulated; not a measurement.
{"formula": "Pt3Te2", "space_group": "R32", "property": "relaxed structure and formation energy", "method": {"name": "r²SCAN", "program": "our DFT code", "known_error": "On compounds other than oxides and halides in our tests, it missed measured formation enthalpies by 0.06 eV per atom and volumes by 1.6% on average. Its competing phases and elements may have used any of our builds. Put on one zero, their energies agreed within 0.13 meV per atom in nine of ten, but about one magnetic run in fifty ended in another state."}, "notes": ["A learned potential took the relaxation's first steps, and DFT finished it. No distortion of lower symmetry was looked for, except any that an order of spins or orbitals brings, so the crystal may be unstable against one.", "The values with spin–orbit coupling rest on a further run, with no atom moved. All the others leave it out. In our tests on six compounds, our DFT code and VASP differed by 0.01 eV per atom on average in the coupling's effect on the formation energy.", "The hull is built from a list of measured and predicted phases of these elements, in the same method. Most of those were relaxed by a learned potential and then loosely by DFT, which in a few left the potential's cell as it was.", "In our tests the cohesive energies of 22 transition metals missed by 0.4 eV per atom on average, and a compound carries its elements' errors in proportion.", "The states at the Fermi level are averaged over about 0.1 eV.", "The formation energy is relative to fcc Pt and trigonal Te."], "structure": {"cell": {"a": 6.756, "c": 8.073}, "sites": [["Pt", "9d", 0.2444, 0, 0], ["Te", "6c", 0, 0, 0.2677]], "relaxed_in": "r²SCAN", "before_relaxation": {"source": "a calculated one from the Alexandria database", "space_group": "R32", "cell": {"a": 6.821, "c": 8.103}, "sites": [["Pt", "9d", 0.245, 0, 0], ["Te", "6c", 0, 0, 0.2685]]}}, "values": {"formation_energy_eV_per_atom": -0.263, "energy_above_hull_meV_per_atom": 42, "cohesive_energy_eV_per_atom": 4.58, "band_gap_eV": 0.0, "states_at_fermi_level_per_eV_per_atom": 0.31, "unenhanced_sommerfeld_coefficient_mJ_per_K2_per_mol_of_atoms": 0.74, "density_g_per_cm3": 13.12, "volume_Å3_per_atom": 21.28, "magnetic_order": "none", "formation_energy_with_spin_orbit_eV_per_atom": -0.206, "band_gap_with_spin_orbit_eV": 0.0, "states_at_fermi_level_with_spin_orbit_per_eV_per_atom": 0.31, "dimensions_of_bonding": 3, "is_polar": false, "nearest_neighbours_Å": {"Pt–Te": 2.66}, "neighbours": {"Pt": "4 Te (2 at 2.66 and 2 at 2.72 Å) and 4 Pt (2 at 2.86 and 2 at 2.89 Å) [PtTe₄ tetrahedron, angles 99 to 124°]", "Te": "6 Pt (3 at 2.66 and 3 at 2.72 Å)"}, "lowest_mixture_of_other_formulas": [{"formula": "PtTe", "space_group": "R-3m", "share_of_atoms": 0.8, "formation_energy_eV_per_atom": -0.381, "structure_is_from": "the Materials Project"}, {"formula": "Pt", "share_of_atoms": 0.2}], "energy_above_that_mixture_meV_per_atom": 42}, "notes_on_the_results": {"notes": ["Through its 4 Te, Pt shares edges with 4 Pt, and corners with 12 Pt (Pt–Te–Pt 110 to 124°).", "Learned potentials relaxed some other structures of this formula and put them higher, and DFT didn't calculate them. The nearest are in space groups P2_1/m and Cmcm, and are estimated to lie about 105 and 160 meV per atom higher.", "The relaxed crystal is itself among the listed phases, one from Alexandria.", "No lower state came from starting with parallel spins."]}, "run_times": {"relaxation_and_ground_state": ["The learned potential PET-MAD, first guess at the structure, which DFT may not use (5 atoms): 12 s on 4 vCPUs (Intel Xeon).", "Our DFT code, r²SCAN single point, 5 runs (5 atoms): from 8 s to 17 s (both of those: 500 k-points, spin-polarised, light settings) on 4 vCPUs, summing to 60 s.", "Our DFT code, r²SCAN relaxation (5 atoms, 500 k-points, 6 steps): 22 s on 4 vCPUs (Intel Xeon 6975P-C).", "Our DFT code, r²SCAN relaxation (5 atoms, 864 k-points, 4 steps): 10 s on 16 vCPUs (AMD EPYC).", "Our DFT code, r²SCAN single point with band energies (5 atoms, 500 k-points, bands at 213 k-points): 24 s on 4 vCPUs (Intel Xeon 6975P-C).", "Our DFT code, r²SCAN single point with density of states (5 atoms, 6×6×6 k-mesh, 12×12×12 k-mesh for the density of states): 10 s on 4 vCPUs (Intel Xeon 6975P-C).", "Our DFT code, r²SCAN+SOC single point with density of states (5 atoms, 6×6×6 k-mesh, 12×12×12 k-mesh for the density of states): 27 s on 16 vCPUs (AMD EPYC).", "Together these used 18 vCPU-minutes."]}}